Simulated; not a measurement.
{"formula": "Ti(N3)Cl3", "space_group": "P-1", "property": "large polarons", "method": {"name": "r²SCAN+rVV10, by Fröhlich's model and Feynman's solution of it, from the band masses, the Born charges and the vibrations at Γ, with the response to a field in r²SCAN", "program": "dft", "known_error": "In our tests on six simple semiconductors and halides, the electrons' coupling lay within 20% of the value that follows from measurements in five (listed by Devreese, arXiv:cond-mat/0004497) and was half of it in CuCl (whose measured phonon we took from memory), and holes, edges of d or f bands and compounds of Pb, Bi or Po weren't tested."}, "notes": ["Masses are in electron masses, at the polar phonons' energy from each band edge, and α is the Fröhlich coupling. The model leaves out short-range forces, which can trap a carrier whatever its α.", "Here k is in the reciprocal vectors of the cell that is given.", "The remaining notes are on the crystal's structure and ground state.", "r²SCAN makes azides too stable beside N₂. So an azide can seem stable though the real one would release energy by giving off N₂.", "The gap in r²SCAN+rVV10 is typically 20 to 30% too narrow, by our tests."], "values": {"electron_frohlich_coupling": 5.36, "electron_polaron_binding_meV": 262, "electron_polaron_mass_m_e": null, "hole_frohlich_coupling": null, "hole_polaron_binding_meV": null, "hole_polaron_mass_m_e": null, "mean_longitudinal_polar_phonon_meV": 45}, "structure": {"cell": {"a": 5.783, "b": 6.569, "c": 7.461, "alpha": 87.66, "beta": 82.78, "gamma": 79.11}, "sites": [["Ti", "2i", 0.2184, 0.4309, 0.1362], ["N", "2i", 0.1102, 0.3852, 0.8783], ["N", "2i", 0.2136, 0.2529, 0.7697], ["N", "2i", 0.3107, 0.1323, 0.6702], ["Cl", "2i", 0.1189, 0.1445, 0.2554], ["Cl", "2i", 0.2617, 0.583, 0.3857], ["Cl", "2i", 0.3922, 0.7351, 0.9621]], "relaxed_in": "r²SCAN+rVV10", "starting_structure": "a measured one from the Crystallography Open Database"}, "ground_state": {"method": "r²SCAN+rVV10", "program": "dft", "energy_above_hull_meV_per_atom": 268, "magnetic_order": "none"}, "notes_on_the_results": {"notes": ["ε∞ is 3.68 and ε₀ is 5.90, and 1/ε∞ − 1/ε₀, as a mean over directions, is 0.0994. The longitudinal polar modes that screen most lie between 20 and 71 meV. One mean stands for them only roughly.", "Electrons, at Γ: the conductivity mass is 9.7, and α uses ⟨√m⟩² = 9.2. Summed over the polar modes, α is 5.36, and with a mean phonon of 45 meV the length √(ħ/2mω) is 3.0 Å. The polaron is bound by 262 meV, and its mass is 76. With the band's anisotropy, the coupling adds to the polaron's mass, to first order, as α = 6.94 would in a round band. By direction and band, the masses run from about 4.0 to 52 or more, so one mass stands for them only roughly. The polaron's mass counts as no value, since at so strong a coupling it rises steeply with any error in α, and the carrier may trap itself. Many carriers would lie further from the edge than the band was followed, so the conductivity mass and the polaron's mass are rough.", "Holes, at a point near k = (0.03, 0.31, 0.49): the conductivity mass is 4.9, and α uses ⟨√m⟩² = 4.3. Summed over the polar modes, α is 3.92, and with a mean phonon of 45 meV the length √(ħ/2mω) is 4.4 Å. The polaron is bound by 186 meV, and its mass is 13. By direction and band, the masses run from about 2.0 to 9.6 or more, so one mass stands for them only roughly. So heavy a carrier, with so short a length, may really be a small polaron, which this model doesn't describe. Many carriers would lie further from the edge than the band was followed, so the conductivity mass and the polaron's mass are rough. The band is no ellipsoid, and by a rough estimate its warping could change the polaron's mass by a tenth to a fifth. None of these numbers for the holes counts as a value, since in r²SCAN+rVV10 another valley, or a flat stretch of the band, lies within 0.05 eV of their edge, and the model leaves that out.", "Each band within 0.12 eV of an edge is calculated out to 0.4 Å⁻¹ from it, and interpolated smoothly between the calculated directions. The conductivity mass is from the carriers' mean squared speed in those bands, by Boltzmann's weights. Their kT is set to two fifths of the phonons' energy, so that a parabolic band's current would be carried at that energy.", "For the coupling and the range of masses, a band is taken as a parabola in each direction, which understates α and the polaron's mass where it flattens further out. Where it doesn't reach the phonons' energy, the parabola is fitted where it comes nearest to that, and is rough. In the coupling, a split-off band counts by its Boltzmann factor at 300 K, or is left out if it's over 0.04 eV away and flat in some direction. A polaron's mass is the conductivity mass times the factor that Feynman's whole solution gives for the ellipsoid that best fits its band."]}, "run_times": {"this_property": ["r²SCAN+rVV10 finite-difference Γ-point phonons with their ground state (14 atoms, 60 k-points): 2.1 min on 16 vCPUs (Intel Xeon).", "r²SCAN DFPT permittivity and Born charges with their ground state (14 atoms, 60 k-points, further k-points of its own for the field's response): 13 s on 16 vCPUs (AMD EPYC).", "r²SCAN+rVV10 single point with band energies, 3 runs (14 atoms, 40 k-points): from 4 s (bands at 15 k-points) to 17 s (bands at 392 k-points) on 16 vCPUs (Intel Xeon), summing to 32 s.", "Together these used 46 vCPU-minutes."]}}